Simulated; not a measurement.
{"material": "amorphous Hf₅₀La₅₀ oxide", "family": "amorphous high-κ oxides", "design": {"base": "Hf", "second": "La", "second_percent": 50, "third": null, "third_percent": 0, "fourth": null, "fourth_percent": 0, "nitrogen": 0}, "nominal_atomic_percent": {"Hf": 18.18, "La": 18.18, "O": 63.64}, "method": "One cell of this glass, which learned potentials quenched from the melt and DFT then relaxed. One cell's values scatter about the glass's. Springs kept the hot anions from pairing. So fast a quench leaves more disorder than a real glass has, and the composition may really crystallise or unmix. VASP then calculated the cells in r²SCAN+rVV10 at one k-point, without spin. A learned potential proposes how the ions follow a strain or a field, and directions in which it slides are pinned. That can leave one cell's modulus a fifth too high. The moduli are Voigt's averages, an upper bound. Neighbours are counted within 1.32 times the cation's usual distance to its three nearest anions, and their means are over the cations. The mean bond length averages each kind of bond's median. The formation energy is from the elements' crystals and molecules, with no correction. The electrons' responses are plain r²SCAN's. The spectrum is of independent electrons on a finer mesh, with the empty bands raised by HSE06's shift. Tauc's line is fitted where α is 30,000 to 200,000 per cm, and no gap is given where it ends well below the cells' lowest transitions. The index is at 633 nm, from ε∞ in a finite field, with that spectrum's dispersion.", "check_against_measurements": {"summary": "Against measurements on dense films and bulk glasses of oxides and oxynitrides, this method's mean error, and its root-mean-square error in a change, were: density 1% low and 5% (45 cases); Young's modulus 18% low and 21% (29 cases); index 1% high and 3% (34 cases); dielectric constant κ 3% low and 37% (76 cases); Tauc gap 13% low and 23% (31 cases, and 1 with no value). Over amorphous materials of all sorts, they were 1% high and 2% for 50 bond lengths, and 1% high and 13% for 53 coordination numbers. No formation energy or thermal conductivity was compared.", "properties": {"density": {"bar": "met", "least_change_taken_as_resolved": "12%"}, "Young's modulus": {"bar": "missed, with an error in a change of 21% (23% among films), against a bar of 11% and 64% for predicting no change", "least_change_taken_as_resolved": "26%"}, "refractive index": {"bar": "missed, with an error in a change of 4.1% among films, against a bar of 3.5% and 19% for predicting no change", "least_change_taken_as_resolved": "7%"}, "dielectric constant κ": {"bar": "missed, with an error in a change of 37% (45% among films), against a bar of 15% and 90% for predicting no change", "least_change_taken_as_resolved": "57%"}, "Tauc gap": {"bar": "missed, with an error in a change of 23%, against a bar of 9% and 39% for predicting no change", "least_change_taken_as_resolved": "26%"}, "mean bond length": {"bar": "missed, with an error in a change of 2.7% among films, against a bar of 2% and 22% for predicting no change", "least_change_taken_as_resolved": "4%"}, "mean coordination number": {"bar": "missed, with an error in a change of 13% (15% among films), against a bar of 10% and 69% for predicting no change", "least_change_taken_as_resolved": "17%"}}}, "known_limit": "In the comparison with measurements, five of nine films with much La or Zr had a calculated κ of 1.6 to 1.8 times the measured one, though two of LaLuO₃ had a third too little. So a rise in κ that comes from adding either may not be real.", "atoms_in_the_cell": {"Hf": 18, "La": 18, "O": 63}, "density_g_per_cm3": 7.868, "youngs_modulus_gpa": 121.972, "mean_coordination": 6.639, "mean_bond_length_angstrom": 2.304, "formation_energy_ev_per_atom": -3.786, "static_dielectric_constant": 21.979, "refractive_index": 2.081, "tauc_gap_ev": 5.482, "bulk_modulus_gpa": 109.91, "shear_modulus_gpa": 46.376, "electronic_dielectric_constant": 4.204, "hse06_gap_between_levels_at_gamma_ev": 5.213, "failures": [], "structure_from_the_learned_potential": {"cubic_cell_side_angstrom": 11.265, "positions_angstrom": {"Hf": [[0.344, 8.71, 2.015], [0.168, 2.492, 10.726], [7.812, 2.759, 10.607], [6.477, 5.441, 10.52], [0.945, 0.587, 1.909], [7.703, 9.754, 4.752], [3.119, 5.701, 5.805], [3.062, 2.196, 4.256], [9.216, 4.394, 7.885], [2.985, 9.36, 7.568], [3.779, 6.778, 9.046], [0.17, 3.073, 5.185], [3.835, 6.704, 0.981], [0.355, 10.052, 9.49], [8.015, 1.801, 5.178], [5.133, 0.395, 5.751], [1.274, 4.898, 8.298], [8.346, 8.867, 9.774]], "La": [[10.19, 6.183, 11.027], [11.187, 10.671, 5.215], [5.464, 3.576, 7.535], [9.257, 3.511, 2.323], [9.087, 10.884, 1.046], [3.19, 9.967, 0.311], [3.653, 3.142, 11.187], [5.825, 4.841, 3.378], [6.232, 7.6, 6.882], [5.882, 1.105, 2.261], [2.299, 1.491, 7.996], [7.153, 7.954, 1.746], [5.503, 11.221, 9.349], [3.557, 8.957, 4.015], [9.303, 0.75, 8.144], [9.334, 6.597, 4.456], [1.349, 5.447, 2.811], [10.82, 7.704, 7.299]], "O": [[4.602, 8.425, 1.961], [9.828, 8.183, 1.218], [8.064, 5.575, 2.885], [9.536, 10.546, 10.004], [3.184, 4.896, 1.587], [10.273, 8.177, 9.522], [9.515, 8.831, 5.291], [7.217, 9.681, 11.221], [5.833, 6.097, 1.216], [4.412, 2.83, 2.922], [1.919, 6.166, 9.595], [7.407, 1.164, 9.462], [7.888, 1.727, 1.096], [2.437, 10.64, 9.27], [6.708, 0.414, 4.346], [9.69, 2.858, 9.627], [0.178, 7.493, 3.566], [1.821, 7.43, 1.376], [1.19, 6.074, 6.583], [0.668, 10.076, 0.284], [11.164, 3.601, 7.097], [4.734, 0.453, 0.298], [2.063, 9.572, 5.758], [10.619, 5.53, 8.836], [1.282, 1.996, 3.242], [5.683, 9.647, 5.578], [2.11, 4.028, 4.816], [5.986, 3.469, 11.093], [10.801, 10.529, 2.782], [7.77, 9.974, 2.795], [8.826, 0.02, 5.796], [3.655, 7.386, 6.833], [1.283, 1.45, 5.778], [5.728, 6.109, 8.627], [4.036, 2.226, 5.998], [7.166, 7.775, 4.417], [10.7, 4.568, 3.97], [1.876, 1.518, 0.398], [10.582, 1.482, 1.057], [4.692, 8.779, 8.53], [2.083, 10.144, 2.481], [10.891, 10.241, 7.532], [1.637, 3.294, 9.558], [3.756, 7.944, 10.684], [1.436, 8.518, 8.484], [8.813, 6.013, 6.784], [3.977, 0.35, 4.038], [7.246, 2.964, 3.675], [5.139, 5.155, 5.636], [6.507, 1.478, 6.714], [3.275, 4.74, 7.697], [0.249, 0.906, 9.327], [4.328, 2.122, 9.038], [7.584, 9.215, 8.034], [8.366, 4.569, 0.235], [7.82, 7.028, 10.563], [9.918, 1.998, 4.359], [8.63, 2.931, 6.699], [4.03, 11.126, 7.331], [4.351, 5.459, 10.545], [11.223, 4.202, 0.716], [7.478, 4.229, 8.992], [3.236, 6.58, 3.982]]}}, "structure_relaxed_by_dft": {"cubic_cell_side_angstrom": 11.236, "positions_angstrom": {"Hf": [[0.336, 8.686, 2.026], [0.177, 2.489, 10.707], [7.788, 2.743, 10.583], [6.463, 5.43, 10.498], [0.917, 0.59, 1.907], [7.677, 9.73, 4.743], [3.123, 5.681, 5.775], [3.047, 2.175, 4.24], [9.199, 4.384, 7.878], [2.978, 9.331, 7.53], [3.758, 6.766, 9.013], [0.181, 3.068, 5.172], [3.798, 6.693, 0.967], [0.359, 10.023, 9.477], [8.004, 1.8, 5.167], [5.122, 0.411, 5.734], [1.277, 4.884, 8.274], [8.323, 8.832, 9.739]], "La": [[10.188, 6.174, 11.005], [11.153, 10.668, 5.184], [5.463, 3.564, 7.525], [9.231, 3.513, 2.307], [9.058, 10.846, 1.031], [3.169, 9.947, 0.329], [3.65, 3.126, 11.183], [5.791, 4.835, 3.364], [6.224, 7.551, 6.843], [5.871, 1.107, 2.251], [2.287, 1.488, 7.986], [7.142, 7.918, 1.741], [5.488, 11.166, 9.319], [3.558, 8.931, 4.009], [9.279, 0.748, 8.123], [9.307, 6.575, 4.448], [1.342, 5.41, 2.791], [10.818, 7.701, 7.259]], "O": [[4.561, 8.421, 1.94], [9.79, 8.166, 1.209], [8.052, 5.592, 2.846], [9.514, 10.511, 9.973], [3.169, 4.873, 1.566], [10.264, 8.169, 9.486], [9.484, 8.807, 5.279], [7.183, 9.655, 11.167], [5.804, 6.087, 1.211], [4.393, 2.819, 2.893], [1.907, 6.145, 9.59], [7.386, 1.148, 9.446], [7.872, 1.727, 1.107], [2.44, 10.608, 9.25], [6.695, 0.419, 4.342], [9.667, 2.853, 9.608], [0.172, 7.447, 3.556], [1.788, 7.404, 1.346], [1.195, 6.063, 6.556], [0.641, 10.071, 0.303], [11.159, 3.57, 7.099], [4.72, 0.455, 0.307], [2.017, 9.522, 5.735], [10.6, 5.527, 8.812], [1.258, 2.0, 3.242], [5.66, 9.627, 5.57], [2.111, 4.025, 4.794], [5.971, 3.462, 11.082], [10.745, 10.496, 2.781], [7.727, 9.96, 2.781], [8.799, 0.015, 5.793], [3.651, 7.377, 6.787], [1.321, 1.452, 5.755], [5.715, 6.082, 8.596], [4.044, 2.233, 5.97], [7.128, 7.758, 4.401], [10.664, 4.551, 3.971], [1.877, 1.506, 0.416], [10.543, 1.492, 1.058], [4.681, 8.746, 8.498], [2.046, 10.107, 2.502], [10.902, 10.242, 7.516], [1.643, 3.297, 9.557], [3.722, 7.937, 10.648], [1.451, 8.479, 8.475], [8.781, 6.003, 6.771], [3.96, 0.338, 4.017], [7.232, 2.978, 3.685], [5.151, 5.154, 5.626], [6.504, 1.471, 6.715], [3.264, 4.724, 7.663], [0.249, 0.913, 9.324], [4.327, 2.117, 9.016], [7.564, 9.19, 8.001], [8.359, 4.551, 0.226], [7.804, 7.003, 10.538], [9.911, 1.964, 4.375], [8.624, 2.923, 6.69], [4.003, 11.098, 7.297], [4.334, 5.458, 10.516], [11.199, 4.207, 0.745], [7.46, 4.213, 8.972], [3.277, 6.538, 3.943]]}}, "run_times": ["melt and quench on the learned potential PET-MAD-S 1.6, 6 runs (99 atoms): 11,687 to 22,250 s each on 4 vCPUs (AMD EPYC).", "r²SCAN+rVV10 relaxation in VASP, 6 runs (99 atoms): 528 to 6,086 s each on 16 vCPUs (AMD EPYC, Intel Xeon).", "r²SCAN response to a field in VASP, 4 runs (99 atoms): 1,940 to 4,527 s each on 16 vCPUs (AMD EPYC, Intel Xeon).", "r²SCAN+rVV10 force constants in VASP, 4 runs (99 atoms): 1,030 to 1,768 s each on 16 vCPUs (AMD EPYC, Intel Xeon).", "r²SCAN+rVV10 elastic constants in VASP, 6 runs (99 atoms): 1,671 to 4,473 s each on 16 vCPUs (AMD EPYC, Intel Xeon).", "HSE06 levels in VASP, 4 runs (99 atoms): 299 to 805 s each on 16 vCPUs (AMD EPYC, Intel Xeon).", "r²SCAN optical spectrum in VASP, 4 runs (99 atoms): 818 to 1,587 s each on 16 vCPUs (AMD EPYC, Intel Xeon)."]}